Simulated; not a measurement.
{"material": "amorphous GaTaO₄ on GaN", "family": "amorphous insulators on GaN and silicon carbide", "design": {"channel": "GaN", "host": "Ta", "guest": "Ga", "share": 0.5, "nitrogen": 0}, "what": "one periodic stack of amorphous GaTaO₄ and GaN(0001), with two interfaces", "formula": "Ga139Ta19H18N120O85", "method": "Quenched from the melt with the learned potential PET-MAD, and partly relaxed in r²SCAN with the channel's inner planes held. The barriers use this stack's line-up, HSE06 edges for the channel, and dielectric-dependent PBE0 edges for the vibrating glass. The channel is two mirrored halves, whose backs are capped with hydrogen and face each other across a gap.", "check_against_measurements": {"summary": "Barriers for holes were compared with 18 photoemission values from three groups, mostly of simple oxides on GaN. A change of insulator within one group's values was 0.63 eV off, against 1.03 eV for predicting no change, but among the metal oxides alone it was hardly better than predicting no change. Barriers for electrons failed the same check (1.6 eV off, no better than no change), and oxynitrides, the interface's own dipole and the other properties are unchecked.", "properties": {"barrier for holes": {"bar": "missed, with an error in a change of 0.63 eV, where 0.5 was allowed and predicting no change gives 1.03", "least_change_taken_as_resolved": "0.65 eV"}}, "failed": {"barrier for electrons": "an error in a change of 1.63 eV, against a bar of 0.50 and 1.60 for predicting no change"}}, "known_limit": "Against 12 measured cases on GaN and SiC, ten of this method's conduction edges were within about 0.8 eV, as often high as low. MgO's was about 3 eV too low, and that of an oxide of Al and Ti 1.5 eV too high. So a change in the barrier for electrons between insulators was no better than predicting none.", "caveats": ["By our own rule, a cell is partly crystallised if its cations' strongest Bragg peak is over half a perfect crystal's. Glassy ones have 0.15 to 0.4 of it, and some lie between.", "The hybrid's gaps of these glasses can miss those of real films by about 2 eV either way. Silica's is 9.9 eV against a measured 8.9 (Afanas'ev and Stesmans, 2000), and MgO's barriers on GaN are 2.3 eV for holes and 0.1 for electrons, against a measured 1.2 and 2.8 (Supardan and colleagues, 2019)."], "against_photoemission": "This very pair wasn't compared. In the check's Ga₂O₃ on GaN, the insulator's conduction edge over the channel's valence edge is 0.38 eV below one group's measured value, and the barrier for holes is within 0.1 eV of one group's measured value. In the check's Ta₂O₅ on GaN, the insulator's conduction edge over the channel's valence edge is 0.78 eV above one group's measured value, and the barrier for holes is 0.44 eV above one group's measured value. This design may miss by another amount.", "quench_ps": 13.8, "partly_crystallised": false, "strongest_bragg_peak_of_the_cations": 0.302, "barriers_ev": {"electrons": 1.445, "holes": 1.5}, "r2scan_gap_at_one_k_point_ev": 2.377, "largest_force_left_ev_angstrom": 0.069, "structure_from_learned_potential": {"lattice_angstrom": [[9.567, 5.524, 0.0], [-9.567, 5.524, 0.0], [0.0, 0.0, 46.284]], "sites_fractional": [["Ga", 0.9955, 0.5007, 0.6049], ["Ga", 0.1655, 0.8364, 0.6058], ["Ga", 0.0026, 0.0045, 0.604], ["Ga", 0.1658, 0.3338, 0.6027], ["Ga", 0.3346, 0.6706, 0.606], ["Ga", 0.3337, 0.173, 0.6082], ["Ga", 0.5043, 0.5064, 0.6064], ["Ga", 0.6706, 0.8423, 0.6073], ["Ga", 0.4967, 0.0018, 0.6067], ["Ga", 0.664, 0.3318, 0.6066], ["Ga", 0.8333, 0.6745, 0.6076], ["Ga", 0.8323, 0.1696, 0.6052], ["N", 0.1649, 0.6686, 0.5923], ["N", 0.3311, 0.0049, 0.5928], ["N", 0.1704, 0.1699, 0.5912], ["N", 0.3357, 0.5035, 0.5922], ["N", 0.5015, 0.8372, 0.5931], ["N", 0.5006, 0.337, 0.5929], ["N", 0.6687, 0.675, 0.5926], ["N", 0.8354, 0.0046, 0.592], ["N", 0.6635, 0.1663, 0.5917], ["N", 0.829, 0.5039, 0.5936], ["N", 0.9987, 0.8351, 0.5916], ["N", 0.9983, 0.3354, 0.5909], ["Ga", 0.1666, 0.6671, 0.5502], ["Ga", 0.3331, 0.0011, 0.5506], ["Ga", 0.168, 0.1667, 0.5495], ["Ga", 0.3346, 0.501, 0.55], ["Ga", 0.5007, 0.8341, 0.5506], ["Ga", 0.4998, 0.3335, 0.5507], ["Ga", 0.6673, 0.6681, 0.5506], ["Ga", 0.8332, 0.0003, 0.55], ["Ga", 0.6659, 0.1664, 0.5501], ["Ga", 0.8321, 0.5007, 0.5507], ["Ga", 0.9996, 0.8329, 0.55], ["Ga", 0.9993, 0.3333, 0.5494], ["N", 0.0, 0.5, 0.5363], ["N", 0.1667, 0.8333, 0.5363], ["N", 0.0, 0.0, 0.5363], ["N", 0.1667, 0.3333, 0.5363], ["N", 0.3333, 0.6667, 0.5363], ["N", 0.3333, 0.1667, 0.5363], ["N", 0.5, 0.5, 0.5363], ["N", 0.6667, 0.8333, 0.5363], ["N", 0.5, 0.0, 0.5363], ["N", 0.6667, 0.3333, 0.5363], ["N", 0.8333, 0.6667, 0.5363], ["N", 0.8333, 0.1667, 0.5363], ["Ga", 0.0, 0.5, 0.494], ["Ga", 0.1667, 0.8333, 0.494], ["Ga", 0.0, 0.0, 0.494], ["Ga", 0.1667, 0.3333, 0.494], ["Ga", 0.3333, 0.6667, 0.494], ["Ga", 0.3333, 0.1667, 0.494], ["Ga", 0.5, 0.5, 0.494], ["Ga", 0.6667, 0.8333, 0.494], ["Ga", 0.5, 0.0, 0.494], ["Ga", 0.6667, 0.3333, 0.494], ["Ga", 0.8333, 0.6667, 0.494], ["Ga", 0.8333, 0.1667, 0.494], ["N", 0.1667, 0.6667, 0.4801], ["N", 0.3333, 1.0, 0.4801], ["N", 0.1667, 0.1667, 0.4801], ["N", 0.3333, 0.5, 0.4801], ["N", 0.5, 0.8333, 0.4801], ["N", 0.5, 0.3333, 0.4801], ["N", 0.6667, 0.6667, 0.4801], ["N", 0.8333, 1.0, 0.4801], ["N", 0.6667, 0.1667, 0.4801], ["N", 0.8333, 0.5, 0.4801], ["N", 0.0, 0.8333, 0.4801], ["N", 1.0, 0.3333, 0.4801], ["Ga", 0.1667, 0.6667, 0.4379], ["Ga", 0.3333, 1.0, 0.4379], ["Ga", 0.1667, 0.1667, 0.4379], ["Ga", 0.3333, 0.5, 0.4379], ["Ga", 0.5, 0.8333, 0.4379], ["Ga", 0.5, 0.3333, 0.4379], ["Ga", 0.6667, 0.6667, 0.4379], ["Ga", 0.8333, 1.0, 0.4379], ["Ga", 0.6667, 0.1667, 0.4379], ["Ga", 0.8333, 0.5, 0.4379], ["Ga", 0.0, 0.8333, 0.4379], ["Ga", 1.0, 0.3333, 0.4379], ["N", 0.0, 0.5, 0.424], ["N", 0.1667, 0.8333, 0.424], ["N", 0.0, 0.0, 0.424], ["N", 0.1667, 0.3333, 0.424], ["N", 0.3333, 0.6667, 0.424], ["N", 0.3333, 0.1667, 0.424], ["N", 0.5, 0.5, 0.424], ["N", 0.6667, 0.8333, 0.424], ["N", 0.5, 0.0, 0.424], ["N", 0.6667, 0.3333, 0.424], ["N", 0.8333, 0.6667, 0.424], ["N", 0.8333, 0.1667, 0.424], ["Ga", 0.0, 0.5, 0.3818], ["Ga", 0.1667, 0.8333, 0.3818], ["Ga", 0.0, 0.0, 0.3818], ["Ga", 0.1667, 0.3333, 0.3818], ["Ga", 0.3333, 0.6667, 0.3818], ["Ga", 0.3333, 0.1667, 0.3818], ["Ga", 0.5, 0.5, 0.3818], ["Ga", 0.6667, 0.8333, 0.3818], ["Ga", 0.5, 0.0, 0.3818], ["Ga", 0.6667, 0.3333, 0.3818], ["Ga", 0.8333, 0.6667, 0.3818], ["Ga", 0.8333, 0.1667, 0.3818], ["N", 0.1667, 0.6667, 0.3679], ["N", 0.3333, 1.0, 0.3679], ["N", 0.1667, 0.1667, 0.3679], ["N", 0.3333, 0.5, 0.3679], ["N", 0.5, 0.8333, 0.3679], ["N", 0.5, 0.3333, 0.3679], ["N", 0.6667, 0.6667, 0.3679], ["N", 0.8333, 1.0, 0.3679], ["N", 0.6667, 0.1667, 0.3679], ["N", 0.8333, 0.5, 0.3679], ["N", 0.0, 0.8333, 0.3679], ["N", 1.0, 0.3333, 0.3679], ["H", 0.3333, 1.0, 0.3459], ["H", 0.1667, 0.1667, 0.3459], ["H", 0.3333, 0.5, 0.3459], ["H", 0.5, 0.8333, 0.3459], ["H", 0.6667, 0.6667, 0.3459], ["H", 0.6667, 0.1667, 0.3459], ["H", 0.8333, 0.5, 0.3459], ["H", 0.0, 0.8333, 0.3459], ["H", 1.0, 0.3333, 0.3459], ["Ga", 0.0058, 0.5076, 0.9999], ["Ga", 0.171, 0.84, 0.9999], ["Ga", 0.0031, 0.0031, 0.0001], ["Ga", 0.164, 0.3343, 0.9988], ["Ga", 0.3378, 0.6709, 0.9988], ["Ga", 0.3408, 0.1763, 0.0], ["Ga", 0.5044, 0.5059, 0.997], ["Ga", 0.6722, 0.838, 0.0004], ["Ga", 0.5065, 0.0091, 0.9999], ["Ga", 0.6746, 0.3393, 0.0034], ["Ga", 0.8374, 0.6703, 0.0014], ["Ga", 0.8337, 0.167, 0.0022], ["N", 0.1739, 0.6732, 0.0134], ["N", 0.3398, 0.0087, 0.0139], ["N", 0.1704, 0.1713, 0.0127], ["N", 0.3344, 0.5006, 0.012], ["N", 0.5042, 0.8395, 0.0127], ["N", 0.5062, 0.3429, 0.0134], ["N", 0.6673, 0.6683, 0.0136], ["N", 0.8366, 0.0019, 0.0147], ["N", 0.6688, 0.1693, 0.0159], ["N", 0.8417, 0.5078, 0.0148], ["N", 0.0037, 0.8377, 0.0145], ["N", 0.0003, 0.337, 0.0138], ["Ga", 0.1681, 0.6679, 0.0557], ["Ga", 0.3344, 0.0012, 0.0559], ["Ga", 0.1671, 0.1673, 0.0556], ["Ga", 0.3338, 0.5, 0.055], ["Ga", 0.5004, 0.8344, 0.0555], ["Ga", 0.5004, 0.3351, 0.0559], ["Ga", 0.6661, 0.6661, 0.0558], ["Ga", 0.8337, 0.9998, 0.0565], ["Ga", 0.6663, 0.1661, 0.0571], ["Ga", 0.8354, 0.5016, 0.0567], ["Ga", 0.0009, 0.8341, 0.0562], ["Ga", 0.0003, 0.3341, 0.056], ["N", 0.0, 0.5, 0.0699], ["N", 0.1667, 0.8333, 0.0699], ["N", 0.0, 0.0, 0.0699], ["N", 0.1667, 0.3333, 0.0699], ["N", 0.3333, 0.6667, 0.0699], ["N", 0.3333, 0.1667, 0.0699], ["N", 0.5, 0.5, 0.0699], ["N", 0.6667, 0.8333, 0.0699], ["N", 0.5, 0.0, 0.0699], ["N", 0.6667, 0.3333, 0.0699], ["N", 0.8333, 0.6667, 0.0699], ["N", 0.8333, 0.1667, 0.0699], ["Ga", 0.0, 0.5, 0.1122], ["Ga", 0.1667, 0.8333, 0.1122], ["Ga", 0.0, 0.0, 0.1122], ["Ga", 0.1667, 0.3333, 0.1122], ["Ga", 0.3333, 0.6667, 0.1122], ["Ga", 0.3333, 0.1667, 0.1122], ["Ga", 0.5, 0.5, 0.1122], ["Ga", 0.6667, 0.8333, 0.1122], ["Ga", 0.5, 0.0, 0.1122], ["Ga", 0.6667, 0.3333, 0.1122], ["Ga", 0.8333, 0.6667, 0.1122], ["Ga", 0.8333, 0.1667, 0.1122], ["N", 0.1667, 0.6667, 0.1261], ["N", 0.3333, 1.0, 0.1261], ["N", 0.1667, 0.1667, 0.1261], ["N", 0.3333, 0.5, 0.1261], ["N", 0.5, 0.8333, 0.1261], ["N", 0.5, 0.3333, 0.1261], ["N", 0.6667, 0.6667, 0.1261], ["N", 0.8333, 1.0, 0.1261], ["N", 0.6667, 0.1667, 0.1261], ["N", 0.8333, 0.5, 0.1261], ["N", 0.0, 0.8333, 0.1261], ["N", 1.0, 0.3333, 0.1261], ["Ga", 0.1667, 0.6667, 0.1683], ["Ga", 0.3333, 1.0, 0.1683], ["Ga", 0.1667, 0.1667, 0.1683], ["Ga", 0.3333, 0.5, 0.1683], ["Ga", 0.5, 0.8333, 0.1683], ["Ga", 0.5, 0.3333, 0.1683], ["Ga", 0.6667, 0.6667, 0.1683], ["Ga", 0.8333, 1.0, 0.1683], ["Ga", 0.6667, 0.1667, 0.1683], ["Ga", 0.8333, 0.5, 0.1683], ["Ga", 0.0, 0.8333, 0.1683], ["Ga", 1.0, 0.3333, 0.1683], ["N", 0.0, 0.5, 0.1822], ["N", 0.1667, 0.8333, 0.1822], ["N", 0.0, 0.0, 0.1822], ["N", 0.1667, 0.3333, 0.1822], ["N", 0.3333, 0.6667, 0.1822], ["N", 0.3333, 0.1667, 0.1822], ["N", 0.5, 0.5, 0.1822], ["N", 0.6667, 0.8333, 0.1822], ["N", 0.5, 0.0, 0.1822], ["N", 0.6667, 0.3333, 0.1822], ["N", 0.8333, 0.6667, 0.1822], ["N", 0.8333, 0.1667, 0.1822], ["Ga", 0.0, 0.5, 0.2245], ["Ga", 0.1667, 0.8333, 0.2245], ["Ga", 0.0, 0.0, 0.2245], ["Ga", 0.1667, 0.3333, 0.2245], ["Ga", 0.3333, 0.6667, 0.2245], ["Ga", 0.3333, 0.1667, 0.2245], ["Ga", 0.5, 0.5, 0.2245], ["Ga", 0.6667, 0.8333, 0.2245], ["Ga", 0.5, 0.0, 0.2245], ["Ga", 0.6667, 0.3333, 0.2245], ["Ga", 0.8333, 0.6667, 0.2245], ["Ga", 0.8333, 0.1667, 0.2245], ["N", 0.1667, 0.6667, 0.2383], ["N", 0.3333, 1.0, 0.2383], ["N", 0.1667, 0.1667, 0.2383], ["N", 0.3333, 0.5, 0.2383], ["N", 0.5, 0.8333, 0.2383], ["N", 0.5, 0.3333, 0.2383], ["N", 0.6667, 0.6667, 0.2383], ["N", 0.8333, 1.0, 0.2383], ["N", 0.6667, 0.1667, 0.2383], ["N", 0.8333, 0.5, 0.2383], ["N", 0.0, 0.8333, 0.2383], ["N", 1.0, 0.3333, 0.2383], ["H", 0.3333, 1.0, 0.2603], ["H", 0.1667, 0.1667, 0.2603], ["H", 0.3333, 0.5, 0.2603], ["H", 0.5, 0.8333, 0.2603], ["H", 0.6667, 0.6667, 0.2603], ["H", 0.6667, 0.1667, 0.2603], ["H", 0.8333, 0.5, 0.2603], ["H", 0.0, 0.8333, 0.2603], ["H", 1.0, 0.3333, 0.2603], ["O", 0.5091, 0.5127, 0.9555], ["Ta", 0.4697, 0.9637, 0.8891], ["O", 0.8771, 0.3107, 0.919], ["Ta", 0.1007, 0.1678, 0.7672], ["O", 0.6794, 0.8184, 0.96], ["O", 0.0357, 0.0248, 0.6433], ["O", 0.3341, 0.709, 0.8436], ["O", 0.6597, 0.3019, 0.6463], ["O", 0.1224, 0.3194, 0.9593], ["O", 0.025, 0.7227, 0.8122], ["Ta", 0.0197, 0.8555, 0.671], ["O", 0.5143, 0.0449, 0.9588], ["O", 0.4117, 0.9649, 0.8493], ["O", 0.9361, 0.1535, 0.7904], ["O", 0.3293, 0.3058, 0.9059], ["O", 0.1604, 0.3313, 0.6428], ["Ta", 0.7365, 0.9909, 0.7896], ["O", 0.2798, 0.3519, 0.693], ["O", 0.1418, 0.0292, 0.6914], ["O", 0.5428, 0.6151, 0.6955], ["O", 0.2645, 0.1699, 0.8453], ["Ga", 0.8213, 0.3227, 0.6658], ["Ta", 0.06, 0.4086, 0.9348], ["O", 0.9772, 0.9912, 0.9606], ["Ga", 0.3245, 0.4493, 0.8894], ["O", 0.2112, 0.6823, 0.7943], ["Ta", 0.8813, 0.8304, 0.9388], ["Ga", 0.5351, 0.4432, 0.7883], ["Ta", 0.7, 0.2028, 0.9408], ["Ga", 0.2128, 0.3015, 0.8346], ["O", 0.8195, 0.1702, 0.6445], ["O", 0.5494, 0.4611, 0.7488], ["Ga", 0.4573, 0.3452, 0.9335], ["O", 0.346, 0.9947, 0.9083], ["Ga", 0.2182, 0.4533, 0.7209], ["O", 0.3002, 0.9736, 0.8053], ["Ga", 0.6867, 0.7158, 0.668], ["O", 0.143, 0.7769, 0.8622], ["O", 0.3485, 0.2059, 0.6486], ["O", 0.5545, 0.8361, 0.8011], ["O", 0.8249, 0.8836, 0.8037], ["O", 0.5552, 0.349, 0.693], ["Ta", 0.0166, 0.6177, 0.7741], ["Ta", 0.2361, 0.7945, 0.8276], ["O", 0.68, 0.7775, 0.7498], ["O", 0.1528, 0.7979, 0.7538], ["O", 0.2158, 0.285, 0.7963], ["O", 0.6396, 0.1067, 0.9009], ["Ga", 0.1647, 0.4962, 0.6556], ["O", 0.8456, 0.8502, 0.6936], ["O", 0.6068, 0.3185, 0.9169], ["O", 0.6918, 0.866, 0.6477], ["O", 0.9879, 0.4713, 0.6446], ["O", 0.7127, 0.34, 0.9652], ["Ga", 0.2926, 0.7463, 0.7394], ["Ga", 0.2808, 0.9771, 0.7644], ["O", 0.2669, 0.7468, 0.6993], ["Ga", 0.4616, 0.4356, 0.6784], ["O", 0.7002, 0.0353, 0.7531], ["O", 0.8446, 0.489, 0.7547], ["O", 0.1909, 0.4853, 0.9054], ["Ga", 0.6748, 0.6687, 0.8777], ["Ta", 0.9016, 0.2905, 0.8229], ["O", 0.5454, 0.5383, 0.6452], ["O", 0.9524, 0.9932, 0.7484], ["O", 0.497, 0.5919, 0.9011], ["Ga", 0.4109, 0.8749, 0.677], ["O", 0.0051, 0.8433, 0.9108], ["Ta", 0.1283, 0.1756, 0.6729], ["O", 0.1375, 0.8349, 0.6452], ["Ga", 0.0486, 0.5919, 0.7041], ["Ga", 0.4884, 0.1798, 0.6668], ["O", 0.0412, 0.2818, 0.8435], ["Ga", 0.3335, 0.0157, 0.9473], ["Ta", 0.4076, 0.1453, 0.8327], ["O", 0.3617, 0.6102, 0.7384], ["O", 0.9673, 0.4445, 0.7986], ["O", 0.4438, 0.0539, 0.6971], ["O", 0.7224, 0.1164, 0.8151], ["O", 0.2281, 0.1037, 0.7587], ["O", 0.0459, 0.5281, 0.9604], ["O", 0.4499, 0.546, 0.7952], ["O", 0.185, 0.868, 0.9615], ["O", 0.485, 0.2713, 0.8027], ["O", 0.8627, 0.7465, 0.8552], ["Ta", 0.8497, 0.8078, 0.736], ["O", 0.7388, 0.1769, 0.6953], ["O", 0.4813, 0.8202, 0.9084], ["Ta", 0.7066, 0.4326, 0.7244], ["O", 0.3671, 0.1912, 0.9595], ["O", 0.731, 0.7803, 0.9105], ["O", 0.1054, 0.5678, 0.7416], ["O", 0.0169, 0.7393, 0.7], ["O", 0.9076, 0.7348, 0.7688], ["O", 0.3416, 0.4718, 0.8495], ["Ta", 0.5251, 0.7046, 0.9348], ["Ta", 0.8537, 0.7357, 0.8134], ["O", 0.6133, 0.7282, 0.8475], ["O", 0.7593, 0.6192, 0.7185], ["O", 0.547, 0.2266, 0.8598], ["O", 0.1188, 0.2941, 0.7403], ["O", 0.8442, 0.719, 0.6474], ["O", 0.4197, 0.9394, 0.7488], ["O", 0.6159, 0.2393, 0.7402], ["O", 0.9597, 0.1352, 0.6863], ["O", 0.7934, 0.1381, 0.9633], ["O", 0.6377, 0.4923, 0.8684], ["Ga", 0.5313, 0.6141, 0.7358], ["O", 0.8453, 0.6805, 0.9615], ["Ta", 0.7108, 0.3858, 0.8811], ["Ta", 0.4615, 0.668, 0.8243], ["Ta", 0.5935, 0.0743, 0.7244], ["O", 0.8775, 0.5459, 0.8929], ["O", 0.1081, 0.4655, 0.6927], ["O", 0.3168, 0.6609, 0.6455], ["O", 0.8519, 0.4518, 0.6967], ["Ga", 0.7591, 0.0306, 0.6739], ["O", 0.5835, 0.917, 0.6956], ["Ga", 0.9846, 0.7259, 0.8815], ["O", 0.3808, 0.6732, 0.9595], ["O", 0.7053, 0.564, 0.8068], ["O", 0.8213, 0.3448, 0.8518], ["O", 0.4671, 0.9996, 0.6458]]}, "structure_after_r2scan": {"lattice_angstrom": [[9.567, 5.524, 0.0], [-9.567, 5.524, 0.0], [0.0, 0.0, 46.284]], "sites_fractional": [["Ga", 0.9924, 0.4959, 0.6054], ["Ga", 0.162, 0.832, 0.6064], ["Ga", 0.9998, 0.9995, 0.6042], ["Ga", 0.162, 0.3281, 0.6034], ["Ga", 0.3314, 0.6668, 0.6065], ["Ga", 0.3317, 0.1691, 0.6083], ["Ga", 0.5011, 0.5008, 0.606], ["Ga", 0.6677, 0.8361, 0.6075], ["Ga", 0.4942, 0.9968, 0.6066], ["Ga", 0.6602, 0.3262, 0.6068], ["Ga", 0.83, 0.6688, 0.6073], ["Ga", 0.829, 0.1643, 0.6051], ["N", 0.1624, 0.6647, 0.5928], ["N", 0.3282, 0.0006, 0.5931], ["N", 0.1677, 0.1654, 0.5915], ["N", 0.332, 0.4994, 0.5928], ["N", 0.4988, 0.832, 0.5933], ["N", 0.4978, 0.3324, 0.5927], ["N", 0.6656, 0.6697, 0.5926], ["N", 0.8324, 0.9993, 0.5922], ["N", 0.6608, 0.1616, 0.5916], ["N", 0.8262, 0.4988, 0.5937], ["N", 0.9962, 0.8307, 0.5918], ["N", 0.9957, 0.331, 0.5911], ["Ga", 0.1662, 0.6667, 0.5504], ["Ga", 0.3326, 0.0006, 0.5508], ["Ga", 0.1678, 0.1664, 0.5497], ["Ga", 0.3338, 0.5006, 0.5503], ["Ga", 0.5003, 0.8335, 0.5506], ["Ga", 0.4996, 0.3328, 0.5506], ["Ga", 0.667, 0.6676, 0.5505], ["Ga", 0.8328, 0.9997, 0.55], ["Ga", 0.6656, 0.1659, 0.55], ["Ga", 0.8318, 0.5, 0.5507], ["Ga", 0.9995, 0.8325, 0.55], ["Ga", 0.9991, 0.3329, 0.5495], ["N", 0.0, 0.5, 0.5363], ["N", 0.1667, 0.8333, 0.5363], ["N", 0.0, 0.0, 0.5363], ["N", 0.1667, 0.3333, 0.5363], ["N", 0.3333, 0.6667, 0.5363], ["N", 0.3333, 0.1667, 0.5363], ["N", 0.5, 0.5, 0.5363], ["N", 0.6667, 0.8333, 0.5363], ["N", 0.5, 0.0, 0.5363], ["N", 0.6667, 0.3333, 0.5363], ["N", 0.8333, 0.6667, 0.5363], ["N", 0.8333, 0.1667, 0.5363], ["Ga", 0.0, 0.5, 0.494], ["Ga", 0.1667, 0.8333, 0.494], ["Ga", 0.0, 0.0, 0.494], ["Ga", 0.1667, 0.3333, 0.494], ["Ga", 0.3333, 0.6667, 0.494], ["Ga", 0.3333, 0.1667, 0.494], ["Ga", 0.5, 0.5, 0.494], ["Ga", 0.6667, 0.8333, 0.494], ["Ga", 0.5, 0.0, 0.494], ["Ga", 0.6667, 0.3333, 0.494], ["Ga", 0.8333, 0.6667, 0.494], ["Ga", 0.8333, 0.1667, 0.494], ["N", 0.1667, 0.6667, 0.4801], ["N", 0.3333, 1.0, 0.4801], ["N", 0.1667, 0.1667, 0.4801], ["N", 0.3333, 0.5, 0.4801], ["N", 0.5, 0.8333, 0.4801], ["N", 0.5, 0.3333, 0.4801], ["N", 0.6667, 0.6667, 0.4801], ["N", 0.8333, 1.0, 0.4801], ["N", 0.6667, 0.1667, 0.4801], ["N", 0.8333, 0.5, 0.4801], ["N", 0.0, 0.8333, 0.4801], ["N", 1.0, 0.3333, 0.4801], ["Ga", 0.1667, 0.6667, 0.4379], ["Ga", 0.3333, 1.0, 0.4379], ["Ga", 0.1667, 0.1667, 0.4379], ["Ga", 0.3333, 0.5, 0.4379], ["Ga", 0.5, 0.8333, 0.4379], ["Ga", 0.5, 0.3333, 0.4379], ["Ga", 0.6667, 0.6667, 0.4379], ["Ga", 0.8333, 1.0, 0.4379], ["Ga", 0.6667, 0.1667, 0.4379], ["Ga", 0.8333, 0.5, 0.4379], ["Ga", 0.0, 0.8333, 0.4379], ["Ga", 1.0, 0.3333, 0.4379], ["N", 0.0, 0.5, 0.424], ["N", 0.1667, 0.8333, 0.424], ["N", 0.0, 0.0, 0.424], ["N", 0.1667, 0.3333, 0.424], ["N", 0.3333, 0.6667, 0.424], ["N", 0.3333, 0.1667, 0.424], ["N", 0.5, 0.5, 0.424], ["N", 0.6667, 0.8333, 0.424], ["N", 0.5, 0.0, 0.424], ["N", 0.6667, 0.3333, 0.424], ["N", 0.8333, 0.6667, 0.424], ["N", 0.8333, 0.1667, 0.424], ["Ga", 0.0, 0.5, 0.3818], ["Ga", 0.1667, 0.8333, 0.3818], ["Ga", 0.0, 0.0, 0.3818], ["Ga", 0.1667, 0.3333, 0.3818], ["Ga", 0.3333, 0.6667, 0.3818], ["Ga", 0.3333, 0.1667, 0.3818], ["Ga", 0.5, 0.5, 0.3818], ["Ga", 0.6667, 0.8333, 0.3818], ["Ga", 0.5, 0.0, 0.3818], ["Ga", 0.6667, 0.3333, 0.3818], ["Ga", 0.8333, 0.6667, 0.3818], ["Ga", 0.8333, 0.1667, 0.3818], ["N", 0.1667, 0.6667, 0.3679], ["N", 0.3333, 1.0, 0.3679], ["N", 0.1667, 0.1667, 0.3679], ["N", 0.3333, 0.5, 0.3679], ["N", 0.5, 0.8333, 0.3679], ["N", 0.5, 0.3333, 0.3679], ["N", 0.6667, 0.6667, 0.3679], ["N", 0.8333, 1.0, 0.3679], ["N", 0.6667, 0.1667, 0.3679], ["N", 0.8333, 0.5, 0.3679], ["N", 0.0, 0.8333, 0.3679], ["N", 1.0, 0.3333, 0.3679], ["H", 0.3333, 1.0, 0.3459], ["H", 0.1667, 0.1667, 0.3459], ["H", 0.3333, 0.5, 0.3459], ["H", 0.5, 0.8333, 0.3459], ["H", 0.6667, 0.6667, 0.3459], ["H", 0.6667, 0.1667, 0.3459], ["H", 0.8333, 0.5, 0.3459], ["H", 0.0, 0.8333, 0.3459], ["H", 1.0, 0.3333, 0.3459], ["Ga", 0.0055, 0.5048, 0.9998], ["Ga", 0.1703, 0.8357, 0.0002], ["Ga", 0.0018, 0.9981, 0.9992], ["Ga", 0.164, 0.3311, 0.9994], ["Ga", 0.3384, 0.6682, 0.9979], ["Ga", 0.3389, 0.1715, 0.0003], ["Ga", 0.5034, 0.5021, 0.9963], ["Ga", 0.6722, 0.8353, 0.9989], ["Ga", 0.5053, 0.006, 0.0002], ["Ga", 0.6754, 0.3368, 0.0032], ["Ga", 0.8362, 0.6668, 0.002], ["Ga", 0.8313, 0.1618, 0.0027], ["N", 0.1746, 0.6698, 0.0135], ["N", 0.3386, 0.005, 0.0142], ["N", 0.1684, 0.1667, 0.0128], ["N", 0.3347, 0.4987, 0.0119], ["N", 0.5048, 0.8366, 0.0122], ["N", 0.506, 0.3394, 0.013], ["N", 0.666, 0.6657, 0.0133], ["N", 0.8366, 0.9971, 0.0145], ["N", 0.6676, 0.1666, 0.0162], ["N", 0.8418, 0.5049, 0.0151], ["N", 0.0032, 0.8343, 0.0145], ["N", 0.9988, 0.3333, 0.0137], ["Ga", 0.1683, 0.6674, 0.0556], ["Ga", 0.3342, 0.0007, 0.056], ["Ga", 0.1664, 0.1663, 0.0556], ["Ga", 0.3339, 0.5001, 0.0549], ["Ga", 0.5007, 0.8338, 0.0552], ["Ga", 0.5005, 0.3349, 0.0557], ["Ga", 0.6657, 0.6661, 0.0555], ["Ga", 0.8336, 0.9987, 0.0563], ["Ga", 0.6661, 0.1659, 0.0572], ["Ga", 0.8353, 0.5012, 0.0568], ["Ga", 0.0007, 0.8339, 0.0561], ["Ga", 1.0, 0.3338, 0.056], ["N", 0.0, 0.5, 0.0699], ["N", 0.1667, 0.8333, 0.0699], ["N", 0.0, 0.0, 0.0699], ["N", 0.1667, 0.3333, 0.0699], ["N", 0.3333, 0.6667, 0.0699], ["N", 0.3333, 0.1667, 0.0699], ["N", 0.5, 0.5, 0.0699], ["N", 0.6667, 0.8333, 0.0699], ["N", 0.5, 0.0, 0.0699], ["N", 0.6667, 0.3333, 0.0699], ["N", 0.8333, 0.6667, 0.0699], ["N", 0.8333, 0.1667, 0.0699], ["Ga", 0.0, 0.5, 0.1122], ["Ga", 0.1667, 0.8333, 0.1122], ["Ga", 0.0, 0.0, 0.1122], ["Ga", 0.1667, 0.3333, 0.1122], ["Ga", 0.3333, 0.6667, 0.1122], ["Ga", 0.3333, 0.1667, 0.1122], ["Ga", 0.5, 0.5, 0.1122], ["Ga", 0.6667, 0.8333, 0.1122], ["Ga", 0.5, 0.0, 0.1122], ["Ga", 0.6667, 0.3333, 0.1122], ["Ga", 0.8333, 0.6667, 0.1122], ["Ga", 0.8333, 0.1667, 0.1122], ["N", 0.1667, 0.6667, 0.1261], ["N", 0.3333, 1.0, 0.1261], ["N", 0.1667, 0.1667, 0.1261], ["N", 0.3333, 0.5, 0.1261], ["N", 0.5, 0.8333, 0.1261], ["N", 0.5, 0.3333, 0.1261], ["N", 0.6667, 0.6667, 0.1261], ["N", 0.8333, 1.0, 0.1261], ["N", 0.6667, 0.1667, 0.1261], ["N", 0.8333, 0.5, 0.1261], ["N", 0.0, 0.8333, 0.1261], ["N", 1.0, 0.3333, 0.1261], ["Ga", 0.1667, 0.6667, 0.1683], ["Ga", 0.3333, 1.0, 0.1683], ["Ga", 0.1667, 0.1667, 0.1683], ["Ga", 0.3333, 0.5, 0.1683], ["Ga", 0.5, 0.8333, 0.1683], ["Ga", 0.5, 0.3333, 0.1683], ["Ga", 0.6667, 0.6667, 0.1683], ["Ga", 0.8333, 1.0, 0.1683], ["Ga", 0.6667, 0.1667, 0.1683], ["Ga", 0.8333, 0.5, 0.1683], ["Ga", 0.0, 0.8333, 0.1683], ["Ga", 1.0, 0.3333, 0.1683], ["N", 0.0, 0.5, 0.1822], ["N", 0.1667, 0.8333, 0.1822], ["N", 0.0, 0.0, 0.1822], ["N", 0.1667, 0.3333, 0.1822], ["N", 0.3333, 0.6667, 0.1822], ["N", 0.3333, 0.1667, 0.1822], ["N", 0.5, 0.5, 0.1822], ["N", 0.6667, 0.8333, 0.1822], ["N", 0.5, 0.0, 0.1822], ["N", 0.6667, 0.3333, 0.1822], ["N", 0.8333, 0.6667, 0.1822], ["N", 0.8333, 0.1667, 0.1822], ["Ga", 0.0, 0.5, 0.2245], ["Ga", 0.1667, 0.8333, 0.2245], ["Ga", 0.0, 0.0, 0.2245], ["Ga", 0.1667, 0.3333, 0.2245], ["Ga", 0.3333, 0.6667, 0.2245], ["Ga", 0.3333, 0.1667, 0.2245], ["Ga", 0.5, 0.5, 0.2245], ["Ga", 0.6667, 0.8333, 0.2245], ["Ga", 0.5, 0.0, 0.2245], ["Ga", 0.6667, 0.3333, 0.2245], ["Ga", 0.8333, 0.6667, 0.2245], ["Ga", 0.8333, 0.1667, 0.2245], ["N", 0.1667, 0.6667, 0.2383], ["N", 0.3333, 1.0, 0.2383], ["N", 0.1667, 0.1667, 0.2383], ["N", 0.3333, 0.5, 0.2383], ["N", 0.5, 0.8333, 0.2383], ["N", 0.5, 0.3333, 0.2383], ["N", 0.6667, 0.6667, 0.2383], ["N", 0.8333, 1.0, 0.2383], ["N", 0.6667, 0.1667, 0.2383], ["N", 0.8333, 0.5, 0.2383], ["N", 0.0, 0.8333, 0.2383], ["N", 1.0, 0.3333, 0.2383], ["H", 0.3333, 1.0, 0.2603], ["H", 0.1667, 0.1667, 0.2603], ["H", 0.3333, 0.5, 0.2603], ["H", 0.5, 0.8333, 0.2603], ["H", 0.6667, 0.6667, 0.2603], ["H", 0.6667, 0.1667, 0.2603], ["H", 0.8333, 0.5, 0.2603], ["H", 0.0, 0.8333, 0.2603], ["H", 1.0, 0.3333, 0.2603], ["O", 0.5027, 0.5016, 0.9552], ["Ta", 0.4724, 0.9705, 0.8871], ["O", 0.8825, 0.2905, 0.9228], ["Ta", 0.073, 0.1274, 0.7671], ["O", 0.6781, 0.8071, 0.9584], ["O", 0.0256, 0.0107, 0.6437], ["O", 0.3227, 0.6702, 0.8423], ["O", 0.6489, 0.2847, 0.6459], ["O", 0.1276, 0.3148, 0.96], ["O", 0.9997, 0.6769, 0.8127], ["Ta", 0.0055, 0.8337, 0.6716], ["O", 0.5098, 0.0401, 0.9595], ["O", 0.3794, 0.9198, 0.8492], ["O", 0.917, 0.1257, 0.7904], ["O", 0.3153, 0.2898, 0.9069], ["O", 0.1524, 0.3192, 0.6435], ["Ta", 0.7266, 0.9481, 0.786], ["O", 0.2642, 0.3251, 0.6936], ["O", 0.119, 0.0077, 0.6926], ["O", 0.5267, 0.5804, 0.6956], ["O", 0.2348, 0.1248, 0.8459], ["Ga", 0.8079, 0.3029, 0.6656], ["Ta", 0.0657, 0.4048, 0.9357], ["O", 0.9729, 0.9706, 0.9598], ["Ga", 0.3094, 0.4288, 0.8885], ["O", 0.1886, 0.6378, 0.7947], ["Ta", 0.8728, 0.8081, 0.9384], ["Ga", 0.5136, 0.3993, 0.7881], ["Ta", 0.699, 0.1913, 0.942], ["Ga", 0.1855, 0.26, 0.8349], ["O", 0.8117, 0.1557, 0.6445], ["O", 0.5271, 0.4178, 0.7485], ["Ga", 0.446, 0.3327, 0.934], ["O", 0.3416, 0.9781, 0.9086], ["Ga", 0.1918, 0.42, 0.722], ["O", 0.2665, 0.928, 0.8059], ["Ga", 0.6698, 0.6913, 0.6683], ["O", 0.1158, 0.7128, 0.863], ["O", 0.3465, 0.1964, 0.649], ["O", 0.5428, 0.7937, 0.799], ["O", 0.8127, 0.8469, 0.8058], ["O", 0.5389, 0.3181, 0.6929], ["Ta", 0.9924, 0.5736, 0.7747], ["Ta", 0.2124, 0.7463, 0.8286], ["O", 0.6555, 0.7326, 0.7509], ["O", 0.1295, 0.7525, 0.7541], ["O", 0.1899, 0.2351, 0.7966], ["O", 0.6458, 0.1185, 0.9006], ["Ga", 0.1566, 0.4839, 0.6563], ["O", 0.8279, 0.8186, 0.695], ["O", 0.5878, 0.2946, 0.9193], ["O", 0.6811, 0.8474, 0.6482], ["O", 0.9808, 0.4611, 0.645], ["O", 0.725, 0.3359, 0.9657], ["Ga", 0.2721, 0.708, 0.7399], ["Ga", 0.2511, 0.9317, 0.765], ["O", 0.2452, 0.7127, 0.6999], ["Ga", 0.443, 0.4011, 0.6765], ["O", 0.6722, 0.9955, 0.7513], ["O", 0.8225, 0.4495, 0.7548], ["O", 0.1857, 0.4772, 0.9045], ["Ga", 0.6534, 0.6263, 0.8773], ["Ta", 0.8724, 0.243, 0.8222], ["O", 0.5348, 0.5203, 0.6452], ["O", 0.8995, 0.9529, 0.7538], ["O", 0.4803, 0.5792, 0.8992], ["Ga", 0.386, 0.8383, 0.6753], ["O", 0.9904, 0.8021, 0.9108], ["Ta", 0.106, 0.1548, 0.6741], ["O", 0.1294, 0.8213, 0.6459], ["Ga", 0.0325, 0.5642, 0.7044], ["Ga", 0.4764, 0.1513, 0.6668], ["O", 0.0137, 0.2404, 0.8436], ["Ga", 0.3299, 0.0066, 0.9472], ["Ta", 0.3737, 0.0969, 0.8326], ["O", 0.3416, 0.5744, 0.7387], ["O", 0.9411, 0.402, 0.7989], ["O", 0.4143, 0.0181, 0.6969], ["O", 0.7003, 0.0636, 0.8133], ["O", 0.1842, 0.0459, 0.758], ["O", 0.0497, 0.5257, 0.9607], ["O", 0.4227, 0.4975, 0.7937], ["O", 0.1843, 0.8572, 0.9618], ["O", 0.4626, 0.2294, 0.8043], ["O", 0.8409, 0.6976, 0.8564], ["Ta", 0.827, 0.7687, 0.7368], ["O", 0.7087, 0.1486, 0.6941], ["O", 0.4995, 0.8331, 0.907], ["Ta", 0.6846, 0.3938, 0.7243], ["O", 0.3563, 0.1789, 0.9599], ["O", 0.7189, 0.7447, 0.9098], ["O", 0.0832, 0.5245, 0.7417], ["O", 0.0013, 0.7136, 0.6998], ["O", 0.889, 0.699, 0.7693], ["O", 0.3192, 0.4303, 0.8486], ["Ta", 0.5229, 0.7011, 0.9323], ["Ta", 0.829, 0.691, 0.8145], ["O", 0.5994, 0.6749, 0.844], ["O", 0.7403, 0.584, 0.7202], ["O", 0.5062, 0.1603, 0.8634], ["O", 0.099, 0.2541, 0.7395], ["O", 0.8337, 0.7034, 0.6474], ["O", 0.3947, 0.9029, 0.7493], ["O", 0.5926, 0.2031, 0.7404], ["O", 0.9352, 0.1093, 0.6872], ["O", 0.7751, 0.1096, 0.9651], ["O", 0.6081, 0.4434, 0.8694], ["Ga", 0.5078, 0.5711, 0.7356], ["O", 0.8374, 0.6634, 0.9622], ["Ta", 0.6835, 0.338, 0.8817], ["Ta", 0.4461, 0.6288, 0.8218], ["Ta", 0.563, 0.036, 0.7239], ["O", 0.8516, 0.4944, 0.893], ["O", 0.0895, 0.4346, 0.6924], ["O", 0.3087, 0.656, 0.6467], ["O", 0.8371, 0.4248, 0.6971], ["Ga", 0.7369, 0.01, 0.6734], ["O", 0.5592, 0.8868, 0.6948], ["Ga", 0.9612, 0.6766, 0.8825], ["O", 0.3827, 0.6714, 0.9583], ["O", 0.6838, 0.5189, 0.806], ["O", 0.7819, 0.2921, 0.8505], ["O", 0.4596, 0.9813, 0.6459]]}, "definitions": "The barrier for holes is the channel's valence edge less the insulator's, and that for electrons is the insulator's conduction edge less the channel's. By our own rule, the glass's valence edge passes over one filled level for every 20 anions, which in oxides usually puts it 0.2 to 0.7 eV under the highest, and with nitrogen can put it further. Its conduction edge passes over up to as many empty levels that are spread over fewer than ten atoms.", "run_times": ["r²SCAN and HSE06 on the channel's crystal (4 atoms): 11 s on 16 vCPUs (Intel Xeon).", "melt, quench and vibrations of the glass with PET-MAD, 6 runs (108 atoms): 844 to 2,031 s each on 4 vCPUs (AMD EPYC, Intel Xeon).", "r²SCAN relaxation of the glass in the DFT code, 6 runs (108 atoms): 240 to 804 s each on 16 vCPUs (Intel Xeon).", "levels of the glass in the DFT code, once with HSE06 and twice with dielectric-dependent PBE0, 6 runs (108 atoms): 446 to 953 s each on 16 vCPUs (Intel Xeon).", "melt and quench of the insulator on the channel with PET-MAD, 10 runs (291 atoms): 740 to 1,385 s each on 16 vCPUs (AMD EPYC, Intel Xeon).", "r²SCAN relaxation of the stack in the DFT code, 10 runs (381 atoms): 376 to 1,028 s each on 16 vCPUs (AMD EPYC, Intel Xeon)."]}